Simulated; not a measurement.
{"formula": "Ag3Sn2Ge3P6", "space_group": "I-43m", "property": "effective masses", "method": {"name": "r²SCAN without spin–orbit coupling or phonons, as the bare bands' conductivity masses, averaged over each edge's carriers at 300 K", "program": "The DFT code and BoltzTraP2 26.3.1", "known_error": "In our tests against HSE06 with spin–orbit coupling, r²SCAN's mean masses were 8% off for the electrons of 12 semiconductors and 13% off for the holes of nine, which were mostly too light."}, "notes": ["The distance to the next band is the least at one k-point, among the states within 0.1 eV of the edge.", "Coordinates of k are in the reciprocal axes of the conventional cell."], "caution": "The crystal's structure or ground state is in some doubt; see the notes after the results.", "values": {"electron_mass_mₑ": 0.24, "electron_density_of_states_mass_mₑ": 0.76, "effective_density_of_conduction_states_at_300_K_per_cm3": 1.7e+19, "conduction_bottom_at": "near k = (0.71, 0, 0)", "distance_to_the_next_conduction_band_eV": 0.2, "hole_mass_mₑ": 0.68, "hole_density_of_states_mass_mₑ": 4.2, "effective_density_of_valence_states_at_300_K_per_cm3": 2.2e+20, "valence_top_at": "near k = (0.72, 0.22, 0.17)", "distance_to_the_next_valence_band_eV": 1.15}, "structure": {"cell": {"a": 10.541}, "sites": [["Ag", "12e", 0.1941, 0, 0], ["Sn", "8c", 0.2064, 0.2064, 0.2064], ["Ge", "12d", 0.25, 0.5, 0], ["P", "24g", 0.1253, 0.1253, 0.6341]], "relaxed_in": "r²SCAN", "starting_structure": "a measured one from the Crystallography Open Database"}, "ground_state": {"method": "r²SCAN", "program": "dft", "energy_above_hull_meV_per_atom": 0, "magnetic_order": "none"}, "notes_on_the_results": {"notes": ["The remaining notes are on the crystal's structure and ground state.", "The ground state's band edges weren't searched for again with spin–orbit coupling, so its gap with that may be too wide.", "In r²SCAN, a gap as narrow as this crystal's is often half the real one, or less."]}, "run_times": {"this_property": ["r²SCAN single point with band energies, 6 runs (28 atoms, 4×4×4 k-mesh): from 15 s (bands at 10 k-points) to 2.7 min (bands at 320 k-points) on 16 vCPUs (AMD EPYC), summing to 10 min.", "r²SCAN single point with band energies (28 atoms, 4×4×4 k-mesh, bands at 1 k-point): 25 s on 4 vCPUs (AMD EPYC).", "BoltzTraP2, band interpolation and Boltzmann transport (28 atoms, 6 bands, 454 irreducible k-points): 6 s on 4 vCPUs (AMD EPYC).", "Together these used 2.8 vCPU-hours."]}}